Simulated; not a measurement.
{"formula": "Mn5Ge3", "space_group": "P6_3/mcm", "property": "lattice thermal conductivity", "of": {"temperature_K": 300}, "method": {"name": "the phonons' Boltzmann equation with three-phonon, four-phonon and isotope scattering but none by electrons or spins, and wave-like tunnelling between branches, on forces from r²SCAN", "program": "The DFT code, phono3py 4.13 and FourPhonon 1.3, with our own scripts for the force constants", "known_error": "In our test on six metals, against the lattice's part in published calculations that have the electrons' scattering, three came within 15% and three were about 2 to 4 times too high, and four carbides and nitrides that we checked for their high values were 4 to 9 times too high."}, "notes": ["The conductivity is a mean over directions, for the perfect lattice as it is at 0 K, whether or not that survives to this temperature.", "The force constants were fitted to the forces in 54 randomly displaced supercells, without the long-range forces of Born charges, which need a gap.", "The forces are those of the ferromagnetic state that was calculated, at 0 K. Heat that the spins carry is left out, and so is their scattering of phonons. That scattering would lower the lattice's part, above all where the spins are disordered.", "In r²SCAN the crystal has no gap, or one of under 0.1 eV. Heat that electrons carry, which is most of a good metal's, is left out, and so is their scattering of phonons. In our test, InAs, InSb and black phosphorus, whose calculated gaps are under 0.1 eV, came within 13% of their measured conductivities. Cu, TiC and θ-TaN came within 15% of the lattice's part in published calculations that have that scattering, but W was 4 times as high. Al was about 2 to 3.5 times as high as published even without it. TiN, HfN, TaC and NbC, which were checked for their high values, were 4 to 9 times as high as published lattice parts.", "The strongest bonds set the cubic forces' share, which says little of a loosely held atom.", "The carriers' medians are weighted by the heat that each mode carries, and that of the free path needn't be the product of the other two. These medians follow whichever modes still carry the heat, so more scattering can raise them.", "Branches are counted from the lowest at each wavevector.", "The phonons' mesh has 441 wavevectors, and a listed mode's share of the heat is that of all its equivalent wavevectors together. The modes nearest Γ also stand for the longer waves that the mesh misses, so their shares, and those of the lowest frequencies, depend on the mesh.", "Tunnelling between branches is in the conductivity, and is left out of the shares of the heat and of the medians. Tunnelling isn't calculated again for any figure in grains, with one isotope or without four-phonon scattering.", "The grains' walls are taken to scatter every phonon.", "The heat capacity and the diffusivity too are the vibrations' alone.", "The supercells' electrons are smeared by 0.2 eV, which weakens any anomaly that comes from the Fermi surface.", "Wavevectors q are in the reciprocal axes of the conventional cell.", "The remaining notes are on the crystal's structure and ground state.", "r²SCAN can give a metal moments that are too large, or that the real one lacks, and can choose the wrong order.", "r²SCAN's large moments on Mn made several metals' volumes over 5% too large in our tests."], "values": {"conductivity_W_per_m_K": 5.4, "conductivity_by_axis_W_per_m_K": {"a": 4.5, "b": 4.5, "c": 7.1}, "isotopically_pure_conductivity_W_per_m_K": 5.5, "conductivity_in_100_nm_grains_W_per_m_K": 4.5, "lattice_thermal_diffusivity_mm2_per_s": 2.0, "isochoric_heat_capacity_MJ_per_m3_K": 2.75, "heat_carriers": {"median_free_path_nm": 9.9, "median_speed_km_per_s": 2.4, "median_lifetime_ps": 5.0, "percent_of_heat_capacity_that_carries_half_the_heat": 3.5}, "frequency_below_which_heat_is_carried_cm-1": {"50%": 86, "90%": 226}, "percent_of_heat_by_frequency_cm-1": {"0 to 50": 22, "50 to 100": 35, "100 to 150": 18, "150 to 200": 9, "200 to 250": 10, "250 to 300": 4, "over 300": 2}, "percent_of_heat_by_branch": {"1": 15, "2": 19, "3": 18, "4": 3, "5": 3, "6": 3, "7 to 48": 40}, "modes_that_carry_the_most_heat": [{"branch": 3, "at": "q = (1/7, 0, 0)", "equivalent_wavevectors": 6, "frequency_cm-1": 40, "speed_km_per_s": 5.1, "lifetime_ps": 18, "percent_of_heat": 4.4}, {"branch": 3, "at": "q = (1/7, 0, 1/9)", "equivalent_wavevectors": 12, "frequency_cm-1": 51, "speed_km_per_s": 4.5, "lifetime_ps": 12, "percent_of_heat": 3.9}, {"branch": 2, "at": "q = (1/7, 0, 1/9)", "equivalent_wavevectors": 12, "frequency_cm-1": 38, "speed_km_per_s": 3.5, "lifetime_ps": 13, "percent_of_heat": 2.4}, {"branch": 2, "at": "q = (1/7, 0, 0)", "equivalent_wavevectors": 6, "frequency_cm-1": 21, "speed_km_per_s": 2.7, "lifetime_ps": 34, "percent_of_heat": 2.3}, {"branch": 1, "at": "q = (1/7, 0, 0)", "equivalent_wavevectors": 6, "frequency_cm-1": 20, "speed_km_per_s": 2.6, "lifetime_ps": 34, "percent_of_heat": 2.1}, {"branch": 1, "at": "q = (1/7, 0, 1/9)", "equivalent_wavevectors": 12, "frequency_cm-1": 28, "speed_km_per_s": 2.7, "lifetime_ps": 18, "percent_of_heat": 2.0}, {"branch": 3, "at": "q = (1/7, 1/7, 1/9)", "equivalent_wavevectors": 12, "frequency_cm-1": 72, "speed_km_per_s": 4.0, "lifetime_ps": 7.6, "percent_of_heat": 1.6}, {"branch": 3, "at": "q = (0, 0, 1/9)", "equivalent_wavevectors": 2, "frequency_cm-1": 41, "speed_km_per_s": 5.3, "lifetime_ps": 16, "percent_of_heat": 1.4}], "heat_capacity_weighted_anharmonic_linewidth_percent_of_frequency": 1.2, "cubic_forces_at_classical_thermal_displacements_percent_of_harmonic": 17, "four_phonon_percent_of_heat_carrying_phonons_scattering": 12, "tunnelling_percent_of_conductivity": 9}, "structure": {"cell": {"a": 7.19, "c": 5.002}, "sites": [["Mn", "4d", "1/3", "2/3", 0], ["Mn", "6g", 0.2413, 0, 0.25], ["Ge", "6g", 0.6052, 0, 0.25]], "relaxed_in": "r²SCAN", "starting_structure": "a calculated one from the Materials Project"}, "ground_state": {"method": "r²SCAN", "program": "dft", "energy_above_hull_meV_per_atom": 0, "magnetic_order": "ferromagnetic"}, "notes_on_the_results": {"notes": ["The conductivity would be 14% higher without four-phonon scattering, and 1% higher in the relaxation-time approximation.", "Our own correction for the longest sound waves, which phono3py's mesh samples poorly, gives 8% of the conductivity.", "A separate calculation of its harmonic spectrum, by frozen waves, found no imaginary mode at its own wavevectors."]}, "run_times": {"this_property": ["Drawing of randomly displaced supercells: 2 s on 4 vCPUs (AMD EPYC).", "r²SCAN single point, 58 runs (spin-polarised): from 56 s (48 atoms, 3×3×3 k-mesh) to 4.3 min (80 atoms, 50 k-points) on 16 vCPUs, summing to 1.9 h.", "phono3py and FourPhonon, phonon Boltzmann transport with three-phonon scattering and randomly sampled four-phonon processes, after a fit of force constants to given forces (16 atoms, 441 three-phonon q-points): 1.7 min on 16 vCPUs (Intel Xeon).", "Together these used 31 vCPU-hours."]}}